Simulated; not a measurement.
{"formula": "CuAl0.643B0.357Se2", "space_group": "I-42d", "property": "random alloy", "of": {"alloy": "CuAl1-xBxSe2", "x": 0.357}, "method": {"name": "r²SCAN on a special quasirandom cell of 112 atoms, at 0 K and without the entropy of mixing; the gap is HSE06's without spin–orbit coupling, self-consistent on one k-point, plus what a dense mesh adds in the end members, and with degenerate band edges averaged", "program": "The DFT code, and icet 4.0 for the arrangement", "known_error": "In our tests on 14 alloys of tetrahedral semiconductors, the gap (with spin–orbit coupling, where that was calculated) was on average 0.2 eV narrower than the measured one (mostly at low temperature); and outside the nitrides the bowing was on average 0.1 eV off, and usually too small."}, "notes": ["The gap with spin–orbit coupling is HSE06's, less the 0.02 eV that the coupling takes from the end members' gaps in r²SCAN, in proportion.", "The distances are means over each shared site's 4 nearest atoms.", "Our list of phases has no other structure of this formula, so none was compared."], "structure": {"cell": {"a": 5.478, "c": 10.582}, "sites": [["Cu", "4a", 0, 0, 0], [{"Al": 0.643, "B": 0.357}, "4b", 0, 0, 0.5], ["Se", "8d", 0.2677, 0.25, 0.125]], "relaxed_in": "r²SCAN", "starting_structure": "one between the relaxed CuAlSe2 and CuBSe2, both begun in the structure of CuAlSe2, which is a measured one from the Crystallography Open Database"}, "values": {"band_gap_eV": 2.4, "band_gap_with_spin_orbit_eV": 2.38, "gap_type": "direct", "valence_top_at": "Γ", "conduction_bottom_at": "Γ", "bowing_at_this_x_eV": 0.87, "end_members_gaps_in_this_structure_eV": {"CuAlSe2": 2.28, "CuBSe2": 2.39}, "mixing_energy_meV_per_atom": 23.8, "interaction_parameter_eV_per_shared_site": 0.415, "formation_energy_eV_per_atom": -0.527, "density_g_per_cm3": 5.08, "volume_Å3_per_atom": 19.84, "volume_above_vegards_law_percent": 0.0, "mean_nearest_neighbour_distances_Å": {"Al–Se": 2.39, "B–Se": 2.12}}, "ground_state": {"method": "r²SCAN", "program": "dft", "energy_above_hull_meV_per_atom": 39}, "notes_on_the_results": {"notes": ["Two conduction states at Γ cross in this series. One is zinc blende's s-like state, which is the lower of the two in CuAlSe2. The cations' order folds the other to Γ from zinc blende's zone boundary, and it's the lower in CuBSe2, whose least gap needn't be at Γ. This cell's edge is the s-like one, by an unfolding of its semilocal levels onto zinc blende, with the shift that HSE06 gives them in the end members. The bowing is taken between the end members' HSE06 gaps to that same state, which are 2.28 eV in CuAlSe2 and 3.17 in CuBSe2.", "Among measured and predicted phases the hull is of CuAlSe2 (I-42d), Cu3BSe4 (I-42m) and BSe (C2/m), and lies 15 meV per atom below the end members in this structure, from which the mixing energy is taken.", "The structure is the supercell's average, in CuAlSe2's symmetry, and the atoms lie up to 0.34 Å from its sites. A learned potential took the relaxation's first steps, and DFT finished it.", "The formation energy is relative to fcc Cu, fcc Al, α-rhombohedral B and trigonal Se."]}, "run_times": {"this_property": ["r²SCAN single point, 7 runs (8 atoms): from 6 s (245 k-points) to 24 s (288 k-points) on 4 vCPUs, summing to 97 s.", "r²SCAN relaxation, 3 runs (8 atoms, 75 k-points): from 11 s to 16 s (both of those: 4 steps) on 4 vCPUs, summing to 40 s.", "r²SCAN relaxation (112 atoms, 2×2×2 k-mesh, 4 steps): 2.8 min on 16 vCPUs (AMD EPYC).", "r²SCAN single point with band energies, 6 runs (8 atoms): from 6 s (14 k-points, bands at 4 k-points) to 32 s (75 k-points, bands at 61 k-points) on 4 vCPUs, summing to 68 s.", "r²SCAN single point with band energies (112 atoms, 1 k-point, bands at 1 k-point): 40 s on 16 vCPUs (AMD EPYC).", "The learned potential PET-MAD, first guess at the structure, which DFT may not use (8 atoms): 10 s on 4 vCPUs (Intel Xeon).", "The learned potential PET-MAD, relaxations of the shaken end members, with the choice of their supercell (112 atoms): 36 s on 4 vCPUs (Intel Xeon).", "HSE06 single point with band energies, 4 runs (8 atoms, bands at 4 k-points): from 23 s (14 k-points) to 43 s (5×5×5 k-mesh) on 16 vCPUs (AMD EPYC), summing to 2.1 min.", "icet and the learned potential PET-MAD, search for a special quasirandom structure, and its relaxation to start DFT from (112 atoms): 52 s on 4 vCPUs (Intel Xeon).", "r²SCAN+SOC single point with band energies, 2 runs (8 atoms, 14 k-points, bands at 4 k-points): 17 to 23 s each on 4 vCPUs (AMD EPYC).", "HSE06 single point with unfolded bands (112 atoms, 1 k-point, bands at 1 k-point): 24 min on 32 vCPUs (AMD EPYC).", "HSE06 single point with unfolded bands, 2 runs (8 atoms, 14 k-points, bands at 2 k-points): 19 s to 2.4 min each on 16 vCPUs (Intel Xeon).", "r²SCAN single point with unfolded bands, 3 runs (bands at 2 k-points): from 5 s (8 atoms, 14 k-points) to 4.1 min (112 atoms, 1 k-point) on 16 vCPUs (Intel Xeon), summing to 4.3 min.", "Together these used 17 vCPU-hours.", "Its runs, timed or not, include those on its pure end members."]}}